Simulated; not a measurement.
{"formula": "LaRuGe3", "space_group": "I4mm", "property": "Raman spectrum", "method": {"name": "harmonic modes at Γ, from force constants by perturbation theory in r²SCAN", "program": "The DFT code, with our own scripts for the modes and their symmetries", "known_error": "In our tests on 8 metals, half of 23 measured Raman lines were met within 2.1%, but three were 13 to 15% off."}, "notes": ["Only a few kinds of bond are examined in naming a mode's motion, so it may also stretch others.", "The lines' areas aren't calculated.", "The k-points can move a metal's low modes far: in our tests a denser mesh raised one by half in one metal, and made a large imaginary one real in another."], "caution": "Some of these results are doubtful; see the notes after them.", "values": {"lines_allowed_by_symmetry": 8, "strongest_line_cm-1": null, "strongest_line_percent_of_area": null, "strongest_line_efficiency_1e-9_per_cm_per_sr": null, "total_efficiency_1e-9_per_cm_per_sr": null, "lines": [{"frequency_cm-1": 100, "symmetry": "E", "kinetic_energy_and_motion": "Ge 52%, La 42%"}, {"frequency_cm-1": 118, "symmetry": "A1", "kinetic_energy_and_motion": "La 64%, Ge 21%"}, {"frequency_cm-1": 120, "symmetry": "E", "kinetic_energy_and_motion": "Ge 66%, Ru 32%"}, {"frequency_cm-1": 153, "symmetry": "B1", "kinetic_energy_and_motion": "Ge 100%"}, {"frequency_cm-1": 156, "symmetry": "E", "kinetic_energy_and_motion": "Ge 73%, La 27%"}, {"frequency_cm-1": 205, "symmetry": "A1", "kinetic_energy_and_motion": "Ge 89%"}, {"frequency_cm-1": 269, "symmetry": "A1", "kinetic_energy_and_motion": "Ru 58%, Ge 42%; stretches Ru–Ge"}, {"frequency_cm-1": 274, "symmetry": "E", "kinetic_energy_and_motion": "Ge 61%, Ru 39%; stretches Ru–Ge"}], "optical_modes_by_where_symmetry_allows_them": {"Raman": "B1", "Raman and infrared": "3A1 + 4E"}}, "structure": {"cell": {"a": 4.432, "c": 10.152}, "sites": [["La", "2a", 0, 0, 0], ["Ru", "2a", 0, 0, 0.3395], ["Ge", "2a", 0, 0, 0.5732], ["Ge", "4b", 0, 0.5, 0.2393]], "relaxed_in": "r²SCAN", "starting_structure": "a calculated one from the Materials Project"}, "ground_state": {"method": "r²SCAN", "program": "dft", "energy_above_hull_meV_per_atom": 0, "magnetic_order": "none"}, "notes_on_the_results": {"notes": ["In r²SCAN the crystal has no gap, so any laser would be in resonance.", "A separate calculation of its harmonic spectrum, by frozen waves, found no imaginary mode at its own wavevectors.", "The remaining notes are on the crystal's structure and ground state.", "Learned potentials relaxed some other structures of this formula and put them higher, and DFT didn't calculate them, so one may still be lower."]}, "run_times": {"this_property": ["r²SCAN DFPT Γ-point phonons with their ground state (5 atoms, 864 k-points): 8.5 min on 16 vCPUs (AMD EPYC)."]}}